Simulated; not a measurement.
{"formula": "Fe4Ir2AlSi", "space_group": "P-4m2", "property": "magnetocrystalline anisotropy and orbital moments", "method": {"name": "r²SCAN with spin–orbit coupling, in the projected form, by second variation, summed by tetrahedra, without the spins' canting", "program": "dft", "known_error": "On 20 ferromagnetic metals in our tests, given their measured structures and orders, it had the measured easy direction for 16 and the anisotropy constant within a factor of two for 10, but another order can reverse its sign. r²SCAN has no unique form for spins that can tilt. On 60 random magnets with small cells, in the DFT code but with smearing, older PAW data and coarser k-meshes, the spin–orbit part in its multicollinear form, which we trust less, differed from the projected form's by a median of 21%, and had the other sign for 6."}, "notes": ["The anisotropy is for 0 K, and includes the dipolar energy. We haven't tested the orbital moments against measurements.", "An element's sites are numbered as they come in the structure.", "The remaining notes are on the crystal's structure and ground state.", "r²SCAN puts the magnetic metals Cr, Fe and Co too low in energy beside many of their compounds, so one that has been made can seem unstable, most of all where that element is among its competing phases.", "r²SCAN can give a metal moments that are too large, or that the real one lacks, and can choose the wrong order."], "caution": "Some of these results are doubtful; see the notes after them.", "structure": {"cell": {"a": 4.125, "c": 5.875}, "sites": [["Fe", "1a", 0, 0, 0], ["Fe", "1c", 0.5, 0.5, 0.5], ["Fe", "2g", 0, 0.5, 0.2551], ["Ir", "2g", 0, 0.5, 0.7429], ["Al", "1b", 0.5, 0.5, 0], ["Si", "1d", 0, 0, 0.5]], "relaxed_in": "r²SCAN", "starting_structure": "a calculated one from the Open Quantum Materials Database"}, "values": {"anisotropy_constant_MJ_per_m3": 0.013, "anisotropy_energy_meV_per_magnetic_atom": 0.0021, "easy_axis": "c", "direction_is_clear_of_the_k_point_error": false, "spin_magnetisation_T": 1.25, "orbital_moments_μB": {"spins along c": {"Fe1": 0.072, "Fe2": 0.071, "Fe3": 0.034, "Ir": 0.025, "Si": -0.002}, "spins along a": {"Fe1": 0.074, "Fe2": 0.068, "Fe3": 0.036, "Ir": 0.027, "Si": -0.003}}}, "ground_state": {"method": "r²SCAN", "program": "dft", "energy_above_hull_meV_per_atom": 54, "magnetic_order": "ferromagnetic"}, "notes_on_the_results": {"notes": ["Spin–orbit coupling is added to the collinear state by second variation. In r²SCAN the spin moments within atomic spheres are Fe1 3.00, Fe2 2.99, Fe3 2.31, Ir 0.34, Al −0.06, Si −0.05 μB. The magnetic atoms are taken to be those of Fe1, Fe2 and Fe3.", "The easy axis comes out as c. Spins at right angles to it, along a, cost 0.0021 meV per magnetic atom more, so K = 0.013 MJ/m³, to within about 0.198 from the k-points and how they are summed. K is too near its error, so which direction is easier isn't settled.", "In meV per magnetic atom, the energy along a less that along c is made of +0.0127 from spin–orbit coupling in second variation with smearing, −0.0109 from removing the smearing and +0.0002 from the dipolar fields between the atoms (without a sample's shape). Half the change in each element's spin–orbit energy is Fe −0.0316, Ir +0.0630, Al +0.0002, Si −0.0002. That splits what two elements cause together equally between them, and would add up to the first part if second order were exact. Here the shares add up to +0.0313, which is far from it, so they are at best a rough guide to which element causes the anisotropy.", "Orbital moments are means over a site's atoms, projected on orthogonalised (Löwdin) atomic orbitals, in second variation, and positive where parallel to the atom's spin.", "The anisotropy field 2|K|/M would be 0.0265 T and the hardness 0.10, but no field, magnetic hardness or energy product is given as a value, since K's sign isn't settled.", "The elements' parts add up to far more than the first part, as second order isn't enough, so second variation may be far off a self-consistent result.", "The dipolar part is summed over the spin density of the run without spin–orbit coupling. It leaves out each atom's field on itself, taking an atom to be all the points that lie nearest to it.", "In its projected form, r²SCAN sees the spin density only along the direction that is being tested, so a tilt of the spins away from that direction has no exchange field. Symmetry lets the spins cant when they lie along some of these directions. The projected form leaves out the energy of that canting, which can exceed the whole anisotropy, and reverse its sign.", "By the DFT code's own check, second variation's spin–orbit part may be off even in sign, through terms of higher order in the coupling or too coarse a k-mesh.", "The finest k-mesh has 15,309 points. The directions' energies are summed on it by tetrahedra, which have no smearing but converge more slowly with the k-mesh. The density, the spin and orbital moments and the elements' shares have a Gaussian smearing of 0.1 eV. The PAW data and the cutoff, of 627 eV, are the defaults of the DFT code."]}, "run_times": {"this_property": ["r²SCAN single point (8 atoms, 567 k-points, spin-polarised): 43 s on 4 vCPUs (Intel Xeon).", "NumPy and SciPy, dipolar sum over the spin density: 5 s on 4 vCPUs (Intel Xeon).", "r²SCAN single point with force-theorem magnetic anisotropy, continued from the converged state, 2 runs (8 atoms, 567 k-points, spin-polarised): 14 min (4,536-point k-mesh for the non-self-consistent bands) and 18 min (15,309-point k-mesh for the non-self-consistent bands) on 4 vCPUs (Intel Xeon).", "Together these used 2.2 vCPU-hours."]}}